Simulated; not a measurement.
{"formula": "MgCo5Al4", "space_group": "P4/mmm", "property": "magnetic ground state among collinear orders", "method": {"name": "r²SCAN", "program": "dft", "known_error": "On metals of V to Ni other than oxides and halides in our tests, it told rightly whether a magnet has a net moment or is an antiferromagnet in 82 of 96, made strong magnets' net moments 14% too large on average, and gave moments to 13 of 22 that have no magnetic order. Its competing phases and elements may have used any of our builds. Put on one zero, their energies agreed within 0.13 meV per atom in nine of ten, but about one magnetic run in fifty ended in another state."}, "notes": ["The moments are spins alone, and a site's is that within a sphere whose radius is about 0.4 of its atom's shortest bond.", "A label such as Co1 counts that element's sites, in the structure's order.", "r²SCAN puts the magnetic metals Cr, Fe and Co too low in energy beside many of their compounds, so one that has been made can seem unstable, most of all where that element is among its competing phases.", "Plain r²SCAN's moments in the antiferromagnetic metals that we tested were about right where the measured ones are large, but 1 to 2 μB too high where those are about 2 μB or less. Plain r²SCAN also gives moments, small or large, to many metals that have no magnetic order."], "caution": "Some of these results are doubtful; see the notes after them.", "values": {"magnetic_order": "antiferromagnetic", "kind_of_order_is_decided_in_this_method": true, "net_moment_μB_per_formula_unit": 0.0, "site_moments_μB": {"Co1": [0.58, -0.58], "Co2": [0.2, -0.2], "Co3": [0.57, -0.57]}, "list_of_orders": [{"order": "spins opposed in all of the Co1–Co3 pairs at 2.79 Å and half of the Co1–Co1 pairs at 2.85 Å (0.5 μB on only 3/5 of the Co)", "energy_meV_per_magnetic_atom": -5.5}, {"order": "spins opposed in none of the Co2–Co3 pairs at 2.76 Å, none of the Co1–Co3 pairs at 2.79 Å, all of the Co1–Co1 pairs at 2.85 Å, all of the Co2–Co2 pairs at 2.85 Å and all at 3.25 Å", "energy_meV_per_magnetic_atom": -1.2}, {"order": "spins opposed in all of the Co1–Co3 pairs at 2.79 Å and none of the Co1–Co1 pairs at 2.85 Å (0.2 μB on only 3/5 of the Co)", "energy_meV_per_magnetic_atom": -0.2}]}, "structure": {"cell": {"a": 2.857, "c": 14.35}, "sites": [["Mg", "1a", 0, 0, 0], ["Co", "1d", 0.5, 0.5, 0.5], ["Co", "2h", 0.5, 0.5, 0.1132], ["Co", "2h", 0.5, 0.5, 0.3053], ["Al", "2g", 0, 0, 0.2046], ["Al", "2g", 0, 0, 0.4017]], "relaxed_in": "r²SCAN", "starting_structure": "a calculated one from the Alexandria database"}, "ground_state": {"method": "r²SCAN", "program": "dft", "energy_above_hull_meV_per_atom": 65}, "notes_on_the_results": {"notes": ["By their coarse meshes of k-points, the list's energies can be several meV off.", "Spins are opposed in all of the Co1–Co3 pairs at 2.79 Å and in half of the Co1–Co1 pairs at 2.86 Å. DFT often gives a metal weak moments that the real one lacks, so this one's may not be real.", "This is the lowest state found from 13 collinear starts. The list's distances and energies, per magnetic atom, are from rougher runs with fewer k-points, on the structure relaxed from parallel spins. The order that ends lowest has all of Co2–Co3 at 2.76 Å, all of Co1–Co3 at 2.79 Å, half of Co1–Co1 at 2.85 Å, half of Co2–Co2 at 2.85 Å and all at 3.25 Å opposed. With the two compared states relaxed and with the full k-points, this state lies 8.6 meV per magnetic atom below the state that parallel spins led to. Some spins of a parallel start turned over by themselves, so there is no relaxed parallel state to compare with. The list leaves out further states, from +0.6 up. The atoms that count as magnetic here are 3/5 of the Co.", "In its magnetic order, a distortion strains the crystal by up to 0.7%, which is averaged out in the structure that is given."]}}